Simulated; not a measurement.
{"formula": "Zr4CoBi", "space_group": "P2_1/m", "property": "relaxed structure and formation energy", "method": {"name": "r²SCAN", "program": "our DFT code", "known_error": "On alloys and other crystals with few anions or none in our tests, it missed measured formation enthalpies by 0.05 eV per atom and volumes by 1.5% on average. Its competing phases and elements may have used any of our builds. Put on one zero, their energies agreed within 0.13 meV per atom in nine of ten, but about one magnetic run in fifty ended in another state."}, "notes": ["A learned potential took the relaxation's first steps, and DFT finished it. No distortion of lower symmetry was looked for, except any that an order of spins or orbitals brings, so the crystal may be unstable against one.", "The values with spin–orbit coupling rest on a further run, with no atom moved. All the others leave it out. In our tests on six compounds, our DFT code and VASP differed by 0.01 eV per atom on average in the coupling's effect on the formation energy.", "The hull is built from a list of measured and predicted phases of these elements, in the same method. Most of those were relaxed by a learned potential and then loosely by DFT, which in a few left the potential's cell as it was.", "In our tests the cohesive energies of 22 transition metals missed by 0.4 eV per atom on average, and a compound carries its elements' errors in proportion.", "Without spin–orbit coupling, which lowers free atoms of Tl, Pb, Bi and Po, the cohesive energy is too high.", "The states at the Fermi level are averaged over about 0.1 eV.", "A label such as Zr1 counts that element's sites, in the structure's order.", "The formation energy is relative to ω-Zr (lower in r²SCAN than its usual form), ferromagnetic fcc Co (lower in r²SCAN than its usual form) and rhombohedral Bi.", "Our list of phases has no other structure of this formula, so none was compared.", "r²SCAN puts the magnetic metals Cr, Fe and Co too low in energy beside many of their compounds, so one that has been made can seem unstable, most of all where that element is among its competing phases. In our tests, the formation energies of CoSb, Co₂P, Zr₂Co, HfCo₂, FeGe, FeSi and Cr₃Si lay about 0.1 to 0.2 eV per atom above measured ones, but those of Pt's alloys with Cr or Fe (CrPt₃, FePt, FePt₃ and Fe₃Pt) lay about as far below."], "values": {"formation_energy_eV_per_atom": -0.27, "energy_above_hull_meV_per_atom": 80, "cohesive_energy_eV_per_atom": 5.23, "band_gap_eV": 0.0, "states_at_fermi_level_per_eV_per_atom": 0.81, "unenhanced_sommerfeld_coefficient_mJ_per_K2_per_mol_of_atoms": 1.91, "density_g_per_cm3": 7.9, "volume_Å3_per_atom": 22.16, "magnetic_order": "none", "formation_energy_with_spin_orbit_eV_per_atom": -0.255, "band_gap_with_spin_orbit_eV": 0.0, "states_at_fermi_level_with_spin_orbit_per_eV_per_atom": 0.81, "dimensions_of_bonding": 3, "is_polar": false, "nearest_neighbours_Å": {"Zr–Co": 2.45, "Zr–Bi": 3.01}, "neighbours": {"Zr1": "1 Co at 2.45 Å, 1 Bi at 3.01 Å and 11 Zr at 3.12 to 3.78 Å [3 more Co at 3.33 to 3.43 Å]", "Zr2": "1 Co at 2.56 Å, 4 Bi (1 at 3.10, 2 at 3.26 and 1 at 3.50 Å) and 9 Zr at 3.14 to 3.87 Å", "Zr3": "2 Co at 2.50 and 2.55 Å (97° apart), 8 Zr at 3.04 to 3.47 Å and 2 Bi at 3.10 and 3.16 Å", "Co": "6 Zr at 2.45 to 2.56 Å [trigonal prism]", "Bi": "9 Zr at 3.01 to 3.50 Å"}, "shortest_distances_of_other_pairs_Å": {"Co–Co": 3.8}, "lowest_mixture_of_other_formulas": [{"formula": "Zr6CoBi2", "space_group": "P-62m", "share_of_atoms": 0.75, "formation_energy_eV_per_atom": -0.396, "structure_is_from": "the Materials Project"}, {"formula": "ZrCo", "space_group": "Pm-3m", "share_of_atoms": 0.167, "formation_energy_eV_per_atom": -0.318, "structure_is_from": "the Materials Project"}, {"formula": "Zr", "share_of_atoms": 0.083}], "energy_above_that_mixture_meV_per_atom": 80}, "structure": {"cell": {"a": 5.665, "b": 6.173, "c": 7.667, "beta": 97.21}, "sites": [["Zr", "2e", 0.1031, 0.25, 0.0525], ["Zr", "2e", 0.8591, 0.25, 0.6616], ["Zr", "4f", 0.3797, 0.5041, 0.79], ["Co", "2e", 0.6749, 0.25, 0.9505], ["Bi", "2e", 0.2802, 0.25, 0.4395]], "relaxed_in": "r²SCAN", "before_relaxation": {"source": "a calculated one from the Alexandria database", "space_group": "P2_1/m", "cell": {"a": 5.641, "b": 6.185, "c": 7.752, "beta": 97.87}, "sites": [["Zr", "2e", 0.1092, 0.25, 0.0505], ["Zr", "2e", 0.8552, 0.25, 0.6623], ["Zr", "4f", 0.3739, 0.5051, 0.7873], ["Co", "2e", 0.6742, 0.25, 0.9507], ["Bi", "2e", 0.2745, 0.25, 0.4374]]}}, "notes_on_the_results": {"notes": ["No lower state came from starting with parallel or opposed spins."]}, "run_times": {"relaxation_and_ground_state": ["The learned potential PET-OMat, first guess at the structure, which DFT may not use (12 atoms): 12 s on 4 vCPUs (AMD EPYC).", "Our DFT code, r²SCAN single point, 2 runs (12 atoms): 19 s (168 k-points, light settings) and 37 s (36 k-points, spin-polarised) on 4 vCPUs (AMD EPYC).", "Our DFT code, r²SCAN single point, 20 runs: from 8 s (12 atoms, 200 k-points, light settings) to 61 s (24 atoms, 100 k-points, spin-polarised, light settings) on 16 vCPUs, summing to 9.3 min.", "Our DFT code, r²SCAN relaxation (12 atoms, 144 k-points, 7 steps): 16 s on 16 vCPUs (AMD EPYC).", "Our DFT code, r²SCAN single point with band energies (12 atoms, 168 k-points, bands at 259 k-points): 21 s on 16 vCPUs (AMD EPYC).", "Our DFT code, r²SCAN single point with density of states (12 atoms, 80 k-points, 640-point k-mesh for the density of states): 11 s on 16 vCPUs (AMD EPYC).", "Our DFT code, r²SCAN+SOC single point with density of states (12 atoms, 80 k-points, 640-point k-mesh for the density of states): 62 s on 16 vCPUs (AMD EPYC).", "Together these used 3.0 vCPU-hours."]}}